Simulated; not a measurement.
{"material": "BiInO₃/KTaO₃ on LaScO₃(001)", "family": "junctions of perovskite oxides", "design": {"substrate": "LaScO3", "face": "001", "first": "BiInO3", "second": "KTaO3"}, "junction": "BiInO₃/KTaO₃ on LaScO₃(001)", "structure": "perovskite", "substrate": "LaScO₃", "face": "(001)", "method": {"program": "dft", "version": "0.2.0 for most permittivities and relaxations of superlattices", "settings": "PAW at 520 eV. Each layer is relaxed in r²SCAN as a strained bulk crystal. Its band edges are those of a dielectric-dependent hybrid, which is PBE0 with its share of exact exchange set once to the inverse of the layer's electronic permittivity in r²SCAN. r²SCAN adds the shifts from a finer k-mesh and from spin–orbit coupling. The potentials at the atoms of an r²SCAN superlattice line up the two layers, whose middles are held while the interfaces relax, and the barriers are the mean of its two interfaces'."}, "check_against_measurements": {"summary": "The barrier for holes was compared with five measured junctions (Schafranek et al., 2011; Treske et al., 2015; Baniecki et al., 2017; Kim et al., 2019; Hoffmann et al., 2026), which are too few for a verdict. Two of the five are photoemission values that their authors think 0.3 and 0.4 eV too small, and two more junctions were left out since laboratories disagree. Its mean error was 0.58 eV in a value, more than the measured values' mean size of 0.34 eV, and 0.43 eV in a change between two junctions, which beats predicting no change (0.73 eV) only through one of the five. Two barriers calculated as 1.1 eV were measured as 0.16 and 0.30 eV, and one calculated as −0.54 eV as 0.15 eV. HSE06, which hadn't been chosen beforehand, did better on the same five, with 0.37 eV in a value and 0.16 eV in a change. The barrier for electrons did worse than predicting no change, with a mean error of 1.2 eV on six junctions, whose values were derived from valence offsets and gaps, or from tunnelling fits that their authors call underestimates (Kim et al., 2017 and 2019; Cho et al., 2021). Alloys and the gaps are unchecked.", "properties": {"barrier for holes": {"bar": "missed, with too few cases, an error in a change of 0.43 eV, against a bar of 0.35 and 0.73 for predicting no change, and an error in a value of 0.58 eV, against a bar of 0.17", "least_change_taken_as_resolved": "0.75 eV"}}, "failed": {"barrier for electrons": "an error in a change of 0.83 eV, against a bar of 0.13 and 0.27 for predicting no change"}}, "warnings": "An alloy is one small ordered cell, the interfaces are undoped, and the atoms don't vibrate. Whether a layer could be grown, or would relax its strain, separate or take another structure, is untested. Each bulk layer keeps a centre of inversion, so a ferroelectric is calculated unpolarised. The superlattice's free planes can polarise. In five junctions with a titanate, barring their moves in the plane changed the r²SCAN line-up by up to 0.05 eV. Relaxed in the DFT code's r²SCAN, eleven alloys' lattice constants lay from 0.1% below to 0.8% above the interpolated ones, so an alloy's strains can be out by that much. Two B cations in equal amounts are in rock-salt order, whose gap may be far from a random alloy's. The layers share an AO plane at one interface and a BO₂ plane at the other, and the barriers are the mean of the two. Those planes leave no charge even where the cations' valences differ, so any electron gas is left out.", "definitions": "The barrier for electrons is the second layer's conduction edge less the first's, and that for holes is the first's valence edge less the second's. Of the four methods, the last is the result, and the only one that the check against measurements speaks of. The substrate only sets the lattice in the plane. Strain is positive under tension, against a lattice that in an alloy is interpolated linearly between calculated ones.", "barriers_from_the_first_layer_into_the_second_eV": {"r²SCAN": {"electrons": -0.945, "holes": 0.364}, "HSE06": {"electrons": -0.873, "holes": 0.565}, "dielectric-dependent hybrid": {"electrons": -0.761, "holes": 0.649}, "that hybrid with spin–orbit coupling": {"electrons": -0.484, "holes": 0.628}}, "calculated_alignment": "staggered (type II)", "layers": [{"material": "BiInO₃", "is_an_ordered_model_of_an_alloy": false, "strains_along_the_cell_vectors_in_the_plane_percent": [-1.02, -1.02], "principal_strains_in_the_plane_percent": [-1.02, -1.02], "strain_along_the_growth_percent": 1.0, "mean_bonds_A": {"In–O": 2.175}, "mean_B_O_B_angles_degrees": {"in the plane": 139.8, "across the plane": 139.1}, "electronic_permittivity_r2scan": 5.76, "share_of_exact_exchange": 0.174, "orbitals_of_the_edges_r2scan": {"valence": {"O 2p": 0.768, "In 4d": 0.007, "Bi 6s": 0.202, "Bi 6p": 0.022}, "conduction": {"O 2s": 0.159, "O 2p": 0.067, "In 5s": 0.272, "In 5p": 0.055, "Bi 6s": 0.019, "Bi 6p": 0.427}}, "gap_eV": {"r²SCAN": 3.092, "HSE06": 3.763, "dielectric-dependent hybrid": 3.894, "that hybrid with spin–orbit coupling": 3.501}, "structure_before_relaxing_A": {"symbols": ["O", "O", "O", "O", "O", "O", "O", "O", "O", "O", "O", "O", "In", "In", "In", "In", "Bi", "Bi", "Bi", "Bi"], "cell": [[5.733, 0.0, 0.0], [0.0, 5.733, 0.0], [0.0, 0.0, 8.241474]], "positions": [[1.289925, 1.576575, -0.20604], [4.156425, 1.289925, 0.20604], [1.576575, 4.443075, -0.20604], [4.443075, 4.156425, 0.20604], [0.286646, 0.0, 2.060368], [2.579854, 2.8665, 2.060368], [1.289925, 1.576575, 4.326777], [4.156425, 1.289925, 3.914697], [1.576575, 4.443075, 4.326777], [4.443075, 4.156425, 3.914697], [-0.286646, 0.0, 6.181105], [3.153146, 2.8665, 6.181105], [0.0, 0.0, 0.0], [2.8665, 2.8665, 0.0], [0.0, 0.0, 4.120737], [2.8665, 2.8665, 4.120737], [2.8665, 0.0, 2.060368], [0.0, 2.8665, 2.060368], [2.8665, 0.0, 6.181105], [0.0, 2.8665, 6.181105]]}, "structure_after_relaxing_A": {"symbols": ["O", "O", "O", "O", "O", "O", "O", "O", "O", "O", "O", "O", "In", "In", "In", "In", "Bi", "Bi", "Bi", "Bi"], "cell": [[5.733, 0.0, 0.0], [0.0, 5.733, 0.0], [0.0, 0.0, 8.272518]], "positions": [[1.02147, 1.801146, 7.777254], [3.88797, 1.065354, 0.495264], [1.84503, 4.667646, 7.777254], [4.71153, 3.931854, 0.495264], [0.740393, 0.21775, 2.068129], [2.126107, 3.08425, 2.068129], [1.02147, 1.801146, 4.631523], [3.88797, 1.065354, 3.640995], [1.84503, 4.667646, 4.631523], [4.71153, 3.931854, 3.640995], [4.992607, -0.21775, 6.204388], [3.606893, 2.64875, 6.204388], [0.0, 0.0, -0.0], [2.8665, 2.8665, -0.0], [0.0, 0.0, 4.136259], [2.8665, 2.8665, 4.136259], [2.920159, -0.219361, 2.068129], [-0.053659, 2.647139, 2.068129], [2.812841, 0.219361, 6.204388], [0.053659, 3.085861, 6.204388]]}}, {"material": "KTaO₃", "is_an_ordered_model_of_an_alloy": false, "strains_along_the_cell_vectors_in_the_plane_percent": [1.59, 1.59], "principal_strains_in_the_plane_percent": [1.59, 1.59], "strain_along_the_growth_percent": -0.55, "mean_bonds_A": {"Ta–O": 2.013}, "mean_B_O_B_angles_degrees": {"in the plane": 180.0, "across the plane": 180.0}, "electronic_permittivity_r2scan": 4.96, "share_of_exact_exchange": 0.202, "orbitals_of_the_edges_r2scan": {"valence": {"O 2p": 1.0}, "conduction": {"Ta 5d": 1.0}}, "gap_eV": {"r²SCAN": 2.511, "HSE06": 3.455, "dielectric-dependent hybrid": 3.782, "that hybrid with spin–orbit coupling": 3.646}, "structure_before_relaxing_A": {"symbols": ["O", "O", "O", "O", "O", "O", "O", "O", "O", "O", "O", "O", "Ta", "Ta", "Ta", "Ta", "K", "K", "K", "K"], "cell": [[5.733, 0.0, 0.0], [0.0, 5.733, 0.0], [0.0, 0.0, 7.904597]], "positions": [[1.289925, 1.576575, -0.197625], [4.156425, 1.289925, 0.197625], [1.576575, 4.443075, -0.197625], [4.443075, 4.156425, 0.197625], [0.286635, 0.0, 1.976149], [2.579865, 2.8665, 1.976149], [1.289925, 1.576575, 4.149924], [4.156425, 1.289925, 3.754674], [1.576575, 4.443075, 4.149924], [4.443075, 4.156425, 3.754674], [-0.286635, 0.0, 5.928448], [3.153135, 2.8665, 5.928448], [0.0, 0.0, 0.0], [2.8665, 2.8665, 0.0], [0.0, 0.0, 3.952299], [2.8665, 2.8665, 3.952299], [2.8665, 0.0, 1.976149], [0.0, 2.8665, 1.976149], [2.8665, 0.0, 5.928448], [0.0, 2.8665, 5.928448]]}, "structure_after_relaxing_A": {"symbols": ["O", "O", "O", "O", "O", "O", "O", "O", "O", "O", "O", "O", "Ta", "Ta", "Ta", "Ta", "K", "K", "K", "K"], "cell": [[5.733, 0.0, 0.0], [0.0, 5.733, 0.0], [0.0, 0.0, 7.936431]], "positions": [[1.433257, 1.433214, 7.93622], [4.299757, 1.433286, 0.000211], [1.433243, 4.299714, 7.93622], [4.299743, 4.299786, 0.000211], [0.000324, -3.8e-05, 1.984108], [2.866176, 2.866462, 1.984108], [1.433257, 1.433214, 3.968426], [4.299757, 1.433286, 3.968004], [1.433243, 4.299714, 3.968426], [4.299743, 4.299786, 3.968004], [5.732676, 3.8e-05, 5.952323], [2.866824, 2.866538, 5.952323], [0.0, 0.0, 0.0], [2.8665, 2.8665, 0.0], [0.0, -0.0, 3.968215], [2.8665, 2.8665, 3.968215], [2.866512, -0.000129, 1.984108], [-1.2e-05, 2.866371, 1.984108], [2.866488, 0.000129, 5.952323], [1.2e-05, 2.866629, 5.952323]]}}], "superlattice": {"thicknesses_A": {"BiInO₃": 22.7, "KTaO₃": 25.8}, "atoms_held": [1, 3, 6, 8, 11, 14, 17, 20, 23, 26, 29, 31, 34, 36, 39, 42, 45, 48, 51, 53, 56, 59, 63, 66, 70, 73, 76, 79, 82, 85, 89, 92, 95, 98, 102, 105, 108, 111, 115, 118], "structure_before_relaxing_A": {"symbols": ["O", "O", "O", "O", "O", "O", "O", "O", "O", "O", "O", "O", "O", "O", "O", "O", "O", "O", "O", "O", "O", "O", "O", "O", "O", "O", "O", "O", "O", "O", "O", "O", "O", "In", "In", "In", "In", "In", "In", "In", "In", "In", "In", "In", "Bi", "Bi", "Bi", "Bi", "Bi", "Bi", "Bi", "Bi", "Bi", "Bi", "Bi", "O", "O", "O", "O", "O", "O", "O", "O", "O", "O", "O", "O", "O", "O", "O", "O", "O", "O", "O", "O", "O", "O", "O", "O", "O", "O", "O", "O", "O", "O", "O", "O", "O", "O", "O", "O", "O", "O", "O", "Ta", "Ta", "Ta", "Ta", "Ta", "Ta", "Ta", "Ta", "Ta", "Ta", "Ta", "Ta", "Ta", "K", "K", "K", "K", "K", "K", "K", "K", "K", "K", "K", "K", "K"], "cell": [[5.733, 0.0, 0.0], [0.0, 5.733, 0.0], [0.0, 0.0, 48.542825]], "positions": [[1.02147, 1.801146, 48.047561], [1.02147, 1.801146, 7.777254], [1.02147, 1.801146, 16.049772], [3.88797, 1.065354, 8.767782], [3.88797, 1.065354, 17.0403], [1.84503, 4.667646, 48.047561], [1.84503, 4.667646, 7.777254], [1.84503, 4.667646, 16.049772], [4.71153, 3.931854, 8.767782], [4.71153, 3.931854, 17.0403], [0.740393, 0.21775, 2.068129], [0.740393, 0.21775, 10.340647], [0.740393, 0.21775, 18.613165], [2.126107, 3.08425, 2.068129], [2.126107, 3.08425, 10.340647], [2.126107, 3.08425, 18.613165], [1.02147, 1.801146, 4.631523], [1.02147, 1.801146, 12.904041], [1.02147, 1.801146, 21.176559], [3.88797, 1.065354, 3.640995], [3.88797, 1.065354, 11.913513], [3.88797, 1.065354, 20.186031], [1.84503, 4.667646, 4.631523], [1.84503, 4.667646, 12.904041], [1.84503, 4.667646, 21.176559], [4.71153, 3.931854, 3.640995], [4.71153, 3.931854, 11.913513], [4.71153, 3.931854, 20.186031], [4.992607, 5.51525, 6.204388], [4.992607, 5.51525, 14.476906], [3.606893, 2.64875, 6.204388], [3.606893, 2.64875, 14.476906], [3.606893, 2.64875, 22.749424], [-0.0, -0.0, 0.0], [-0.0, -0.0, 8.272518], [-0.0, -0.0, 16.545036], [2.8665, 2.8665, 8.272518], [2.8665, 2.8665, 16.545036], [-0.0, -0.0, 4.136259], [-0.0, -0.0, 12.408777], [-0.0, -0.0, 20.681295], [2.8665, 2.8665, 4.136259], [2.8665, 2.8665, 12.408777], [2.8665, 2.8665, 20.681295], [2.920159, 5.513639, 2.068129], [2.920159, 5.513639, 10.340647], [2.920159, 5.513639, 18.613165], [5.679341, 2.647139, 2.068129], [5.679341, 2.647139, 10.340647], [5.679341, 2.647139, 18.613165], [2.812841, 0.219361, 6.204388], [2.812841, 0.219361, 14.476906], [0.053659, 3.085861, 6.204388], [0.053659, 3.085861, 14.476906], [0.053659, 3.085861, 22.749424], [1.433257, 1.433214, 24.733321], [1.433257, 1.433214, 32.669752], [1.433257, 1.433214, 40.606183], [4.299757, 1.433286, 24.733743], [4.299757, 1.433286, 32.670174], [4.299757, 1.433286, 40.606605], [4.299757, 1.433286, 0.000211], [1.433243, 4.299714, 24.733321], [1.433243, 4.299714, 32.669752], [1.433243, 4.299714, 40.606183], [4.299743, 4.299786, 24.733743], [4.299743, 4.299786, 32.670174], [4.299743, 4.299786, 40.606605], [4.299743, 4.299786, 0.000211], [0.000324, 5.732962, 26.71764], [0.000324, 5.732962, 34.654071], [0.000324, 5.732962, 42.590502], [2.866176, 2.866462, 26.71764], [2.866176, 2.866462, 34.654071], [2.866176, 2.866462, 42.590502], [1.433257, 1.433214, 28.701958], [1.433257, 1.433214, 36.638389], [1.433257, 1.433214, 44.57482], [4.299757, 1.433286, 28.701536], [4.299757, 1.433286, 36.637967], [4.299757, 1.433286, 44.574398], [1.433243, 4.299714, 28.701958], [1.433243, 4.299714, 36.638389], [1.433243, 4.299714, 44.57482], [4.299743, 4.299786, 28.701536], [4.299743, 4.299786, 36.637967], [4.299743, 4.299786, 44.574398], [5.732676, 3.8e-05, 22.749424], [5.732676, 3.8e-05, 30.685855], [5.732676, 3.8e-05, 38.622286], [5.732676, 3.8e-05, 46.558717], [2.866824, 2.866538, 30.685855], [2.866824, 2.866538, 38.622286], [2.866824, 2.866538, 46.558717], [-0.0, -0.0, 24.733532], [-0.0, -0.0, 32.669963], [-0.0, -0.0, 40.606394], [2.8665, 2.8665, 24.733532], [2.8665, 2.8665, 32.669963], [2.8665, 2.8665, 40.606394], [2.8665, 2.8665, 0.0], [-0.0, -0.0, 28.701747], [-0.0, -0.0, 36.638178], [-0.0, -0.0, 44.574609], [2.8665, 2.8665, 28.701747], [2.8665, 2.8665, 36.638178], [2.8665, 2.8665, 44.574609], [2.866512, 5.732871, 26.71764], [2.866512, 5.732871, 34.654071], [2.866512, 5.732871, 42.590502], [5.732988, 2.866371, 26.71764], [5.732988, 2.866371, 34.654071], [5.732988, 2.866371, 42.590502], [2.866488, 0.000129, 22.749424], [2.866488, 0.000129, 30.685855], [2.866488, 0.000129, 38.622286], [2.866488, 0.000129, 46.558717], [1.2e-05, 2.866629, 30.685855], [1.2e-05, 2.866629, 38.622286], [1.2e-05, 2.866629, 46.558717]]}, "structure_after_relaxing_A": {"symbols": ["O", "O", "O", "O", "O", "O", "O", "O", "O", "O", "O", "O", "O", "O", "O", "O", "O", "O", "O", "O", "O", "O", "O", "O", "O", "O", "O", "O", "O", "O", "O", "O", "O", "In", "In", "In", "In", "In", "In", "In", "In", "In", "In", "In", "Bi", "Bi", "Bi", "Bi", "Bi", "Bi", "Bi", "Bi", "Bi", "Bi", "Bi", "O", "O", "O", "O", "O", "O", "O", "O", "O", "O", "O", "O", "O", "O", "O", "O", "O", "O", "O", "O", "O", "O", "O", "O", "O", "O", "O", "O", "O", "O", "O", "O", "O", "O", "O", "O", "O", "O", "O", "Ta", "Ta", "Ta", "Ta", "Ta", "Ta", "Ta", "Ta", "Ta", "Ta", "Ta", "Ta", "Ta", "K", "K", "K", "K", "K", "K", "K", "K", "K", "K", "K", "K", "K"], "cell": [[5.733, 0.0, 0.0], [0.0, 5.733, 0.0], [0.0, 0.0, 48.542825]], "positions": [[1.283017, 1.741983, 48.477675], [1.02147, 1.801146, 7.777254], [0.979942, 1.838199, 16.063385], [3.88797, 1.065354, 8.767782], [3.82556, 1.040286, 16.940365], [1.872446, 4.588442, 48.531859], [1.84503, 4.667646, 7.777254], [1.812377, 4.672602, 16.040646], [4.71153, 3.931854, 8.767782], [4.558298, 4.073975, 17.173472], [0.636676, 0.163944, 2.112053], [0.740393, 0.21775, 10.340647], [0.710129, 0.288766, 18.545434], [2.398329, 3.122966, 2.072493], [2.126107, 3.08425, 10.340647], [2.214317, 3.06159, 18.575457], [1.12792, 1.764622, 4.690838], [1.02147, 1.801146, 12.904041], [1.017562, 1.841084, 20.801727], [4.152556, 1.262887, 3.479867], [3.88797, 1.065354, 11.913513], [3.996047, 1.050223, 20.09785], [1.949043, 4.729025, 4.542235], [1.84503, 4.667646, 12.904041], [1.629953, 4.431891, 21.114642], [4.768854, 3.905581, 3.758658], [4.71153, 3.931854, 11.913513], [4.7599, 3.859782, 20.514593], [5.003446, 5.525768, 6.213014], [4.992607, 5.51525, 14.476906], [3.632098, 2.626864, 6.232142], [3.606893, 2.64875, 14.476906], [2.764846, 2.746354, 22.831667], [0.014308, -0.039147, 0.027978], [0.0, 0.0, 8.272518], [-0.021068, 0.001456, 16.521316], [2.8665, 2.8665, 8.272518], [2.878379, 2.881813, 16.525057], [0.009015, -0.002796, 4.160954], [0.0, 0.0, 12.408777], [0.030541, 0.002319, 20.654214], [2.906553, 2.850994, 4.164813], [2.8665, 2.8665, 12.408777], [2.955649, 2.804246, 20.631002], [2.762512, 5.376251, 1.977284], [2.920159, 5.513639, 10.340647], [2.96821, 5.503864, 18.490429], [5.509188, 2.577088, 2.110876], [5.679341, 2.647139, 10.340647], [5.827758, 2.571691, 18.741755], [2.80419, 0.217465, 6.227728], [2.812841, 0.219361, 14.476906], [0.054159, 3.079475, 6.181121], [0.053659, 3.085861, 14.476906], [0.46314, 3.230657, 22.477864], [1.406306, 1.395394, 24.775348], [1.433257, 1.433214, 32.669752], [1.416337, 1.426837, 40.596552], [4.298177, 1.419071, 24.810658], [4.299757, 1.433286, 32.670174], [4.27786, 1.453166, 40.606031], [4.066915, 1.363338, 0.42713], [1.419005, 4.251454, 24.697016], [1.433243, 4.299714, 32.669752], [1.416713, 4.314601, 40.59892], [4.270445, 4.269827, 24.801236], [4.299743, 4.299786, 32.670174], [4.277395, 4.287951, 40.607199], [4.484464, 4.019579, 0.490456], [0.020104, 5.682207, 26.750258], [0.000324, 5.732962, 34.654071], [-0.008577, 5.742298, 42.576133], [2.841693, 2.848838, 26.749227], [2.866176, 2.866462, 34.654071], [2.824294, 2.869865, 42.583865], [1.442975, 1.436033, 28.72917], [1.433257, 1.433214, 36.638389], [1.428305, 1.441197, 44.601574], [4.313607, 1.411139, 28.707362], [4.299757, 1.433286, 36.637967], [4.28459, 1.47347, 44.528328], [1.448065, 4.276375, 28.734352], [1.433243, 4.299714, 36.638389], [1.432578, 4.316494, 44.590143], [4.307043, 4.30159, 28.723904], [4.299743, 4.299786, 36.637967], [4.276711, 4.29383, 44.513681], [5.615433, -0.124118, 22.839974], [5.740432, -0.0061, 30.696409], [5.732676, 3.8e-05, 38.622286], [5.612597, -0.018008, 46.480013], [2.882226, 2.85528, 30.698041], [2.866824, 2.866538, 38.622286], [2.992752, 2.884959, 46.602504], [0.024006, 0.114942, 24.7614], [0.0, 0.0, 32.669963], [0.119386, 0.005067, 40.61488], [2.943918, 2.942381, 24.781557], [2.8665, 2.8665, 32.669963], [2.980244, 2.871173, 40.589822], [2.792606, 2.832147, -0.020229], [-0.124392, -0.003249, 28.716781], [0.0, 0.0, 36.638178], [0.113798, 0.017545, 44.593903], [2.741368, 2.864729, 28.727703], [2.8665, 2.8665, 36.638178], [2.983283, 2.888495, 44.525904], [2.828196, 5.743403, 26.757073], [2.866512, 5.732871, 34.654071], [2.928316, 5.745416, 42.574896], [5.721347, 2.892118, 26.750426], [5.732988, 2.866371, 34.654071], [5.796535, 2.876183, 42.577753], [2.951521, 0.085868, 22.797163], [2.832875, -0.002721, 30.705932], [2.866488, 0.000129, 38.622286], [2.915923, 0.044581, 46.486042], [-0.034929, 2.862982, 30.705172], [1.2e-05, 2.866629, 38.622286], [0.011226, 2.900869, 46.508352]]}}, "run_times": ["r²SCAN relaxation of a strained layer in the DFT code, 4 runs (20 atoms): 19 to 66 s each on 16 vCPUs (AMD EPYC, Intel Xeon).", "r²SCAN bands and permittivity of a strained layer in the DFT code, 2 runs (20 atoms): 137 to 168 s each on 16 vCPUs (Intel Xeon).", "r²SCAN, HSE06, dielectric-dependent hybrid and spin–orbit levels of a strained layer in the DFT code, 2 runs (20 atoms): 91 to 205 s each on 16 vCPUs (AMD EPYC, Intel Xeon).", "r²SCAN relaxation of the superlattice (120 atoms): 342 s on 16 vCPUs (Intel Xeon)."]}